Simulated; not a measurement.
{"step": "Mo(CH2CHCHCH2)3* → Mo(CH2CHCHCH2)2(CH2CHCCH2)* + H*", "covered_by": "O*, 20 in the cell, or 11.4 a nm²", "face": "Mo(110)", "about": "Part of a network of reactions for the thermal atomic layer deposition of Mo on itself. The slab was cut from the crystal at rev-vdW-DF2's lattice (a = 3.149 Å), and is 6.7 Å thick, with its lowest 50% of atoms held. In rev-vdW-DF2's tests of this slab with Cl, CO and an adatom, a finer k-mesh than the energies' moved an energy of adsorption by up to 0.03 eV (1.5%), a wider cell (where the site was the same) by 0.02 eV (0.8%), and more held layers by 0.02 eV (0.9%), where the percentages are of those energies' mean size. ", "method": "Plane-wave PAW DFT in our DFT code. rev-vdW-DF2 made the structures and vibrations, from starts that learned potentials proposed, and r²SCAN+rVV10, optB88-vdW and RPBE are single points on those structures. optB88-vdW is close kin to rev-vdW-DF2, so their agreement shows little. RPBE has no dispersion, so it binds large fragments too weakly, to the slab and to each other. A star marks what is adsorbed. Energies are electronic, with no zero-point energy unless they say so. PET-MAD ran with D3 dispersion. The slab is Mo100, with its lowest 50 atoms held, in a cell of 1.75 nm² by 27.5 Å, with a dipole correction. Its k-mesh is 2×2 shifted for structures and 3×3 for energies, which are extrapolated from a Gaussian smearing of 0.2 eV. Each energy had a search for lower electronic states. rev-vdW-DF2's also tested for a magnet, and the other methods have spin only where it found one. In a bond or a structure the slab's atoms are marked (s) and the layer's (l), and z is from the slab's highest atom under the layer alone. Atoms count as bonded within 1.22 times the sum of their covalent radii plus 0.1 Å, and hollows of different stacking aren't told apart. Wavenumbers are with the slab held still, so by the reduced mass the stretch of a bond to one of its atoms is too low, by up to about half where that atom is much the lighter. The layer is held still too, so the stretch of a heavy atom's bond to one of its light atoms can be several times too low. The layer's copies are spectators, and whatever the equation names is added to them. Every structure has that same count, which stay whole on the slab but are arranged anew, and its energy is taken against the layer alone, as its own search arranged it, which needn't be the lowest way. What is added can squeeze the spectators into the rest of a small cell, which can cost more than on a wide face at this coverage. Only a metal atom that is added, bare or in a complex, may bond to spectators, and not if one of its ligands is their like. Any other bond to one counts as another species, and so as another step. Whether such a layer would form, or last at a process's temperature, isn't tested here. Each reactant and product is at its lowest found, in a cell of its own with the whole layer. But Mo(CH2CHCHCH2)3* was sought by landing the free molecule, so a lower form may lie behind a barrier. A path may pass through such a form, and the values still count from the given one.", "the_layer_alone_in_rev-vdW-DF2": {"copies_by_their_bonds": {"O to 3 Mo": 16, "O to 4 Mo": 4}}, "search": "The learned potential PET-MAD began 18 scans and 40 guesses with the bonds half made, tried tops in 64 further arrangements of the spectators, and refined the lowest. A further search put DFT's top on the clean face among the spectators. Another search began from a low pose of Mo(CH2CHCHCH2)3* that DFT had relaxed. DFT tried only the lowest few paths, and a lower one may exist. Moves between sites, of the spectators too, are taken to be faster than the step.", "known_errors": ["Against 15 barriers of small molecules on Ru, Rh, Ir and NiAl, derived from measurements (three are those of functionals that match molecular beams, one of them RPBE), the mean absolute error was 0.41 eV (46% of the mean size) in rev-vdW-DF2, 0.50 (55%) in r²SCAN+rVV10, 0.35 (39%) in optB88-vdW and 0.16 (18%) in RPBE. On average rev-vdW-DF2 put the 7 from the gas 0.56 eV (77%) too low, the 5 splittings on the surface 0.29 eV (31%) too low and the 3 recombinations 0.28 eV (22%) too high. In rev-vdW-DF2, 29 differences between them of over 0.2 eV (0.87 on average) were 58% off, and 86% had the right sign. So rev-vdW-DF2 missed our pass mark (0.2 eV and 25%, with differences under 50% off and 85% right in sign). RPBE met it. Trends between faces are barely tested. No measured case had a halogen, a precursor or a large ligand, or was on Mo or a silicide.", "In all 26 whole reactions that were checked against tabulated enthalpies (of metal halides, carbonyls and RuO₄), all four methods put the way from the gaseous precursor to the film too far uphill, by a mean 1.6 to 1.9 eV a molecule (47% to 57% of the mean size). Their spread doesn't show this error, and how it's shared among the steps is unknown.", "That check is of clean faces. Among spectators only two values were checked, water's binding among O on Ru and CO's barrier to burning among O on Rh (with 0.44 of a layer, against the measured 0.5), and the mean absolute error was 0.18 eV (20% of the mean size) in rev-vdW-DF2, 0.33 (37%) in r²SCAN+rVV10, 0.18 (21%) in optB88-vdW and 0.27 (30%) in RPBE. These are too few for a pass.", "A lower arrangement may exist. A fragment that is no step's reactant has seldom had such a start.", "Of 161 random states and tops on covered faces, a search twice as long from another seed found one lower by over 0.1 eV for 29 (18%), by 1.12 eV at most, and only a higher one for 25. It found one for 1 of the 2 that had none.", "In 14 random cases with no spin in the narrower cells, VASP's r²SCAN+rVV10 gave the saddles' heights over their two ends within 0.008 eV of this program's on average (1.0% of their mean size), and 0.04 eV at worst."], "outcome": "The top is a saddle that was converged on DFT's forces, with a negative curvature along its mode. DFT relaxations from its two sides gave the structures before and after it. Those could stop at 0.05 eV/Å, so either may be a shelf and no true minimum.", "top_above_the_reactants_eV": {"covered": {"rev-vdW-DF2": 0.85, "r²SCAN+rVV10": 0.85, "optB88-vdW": 0.92, "RPBE": 0.99, "range": "0.14 eV, 16% of their mean size (0.07 eV without RPBE)"}, "clean": {"rev-vdW-DF2": 0.52, "r²SCAN+rVV10": 0.56, "optB88-vdW": 0.55, "RPBE": 0.55}}, "top_above_the_free_molecule_eV": {"covered": {"rev-vdW-DF2": -1.18, "r²SCAN+rVV10": -1.61, "optB88-vdW": -1.15, "RPBE": 0.83, "range": "2.44 eV, 205% of their mean size (0.46 eV without RPBE)", "signs": "differ, but only by RPBE's"}, "clean": {"rev-vdW-DF2": -6.42, "r²SCAN+rVV10": -7.16, "optB88-vdW": -5.83, "RPBE": -3.09}}, "rise_of_the_top_from_the_clean_face_eV": {"rev-vdW-DF2": 5.24, "r²SCAN+rVV10": 5.55, "optB88-vdW": 4.68, "RPBE": 3.93, "range": "1.62 eV, 33% of their mean size (0.87 eV without RPBE)", "signs": "agree"}, "rates": {"about": "By transition-state theory, at kT/h over the highest in free energy of the top and the two sides, with no tunnelling, diffusion or count of equivalent paths. Where two fragments meet, a constant is per site, and is to be multiplied by both coverages. The adsorbate's atoms vibrate harmonically on a rigid slab, with imaginary modes and those under 50 cm⁻¹ raised to that, which understates the entropy of what is loosely bound. They leave out the layer's own vibrations and the entropy of its arrangements. The products apart have no energy here, so no rise to them is counted.", "°C": [200, 300, 400], "forward": {"rev-vdW-DF2_zero_point_change_to_the_top_eV": -0.17, "rev-vdW-DF2_prefactor_over_the_top_at_300_°C_per_s": "6.0e+12", "log10_rate_constant_per_s": {"rev-vdW-DF2": [5.5, 6.8, 7.8], "r²SCAN+rVV10": [5.4, 6.8, 7.7], "optB88-vdW": [4.7, 6.1, 7.2], "RPBE": [4.0, 5.6, 6.7], "range": [1.5, 1.2, 1.1], "range_without_RPBE": [0.8, 0.7, 0.6]}}, "from_the_gas": {"about": "Of an ideal gas that is trapped at every collision, and then either leaves or takes this step, on 15 sites a nm². It assumes a free way to where the path begins, which may be a ready hole in the layer, so the real chance may be orders of magnitude lower.", "collisions_per_site_and_s_at_10_Pa": [5000.0, 4600.0, 4200.0], "log10_chance_per_collision_if_the_way_in_is_free": {"rev-vdW-DF2": [0.0, 0.0, 0.0], "r²SCAN+rVV10": [0.0, 0.0, 0.0], "optB88-vdW": [0.0, 0.0, 0.0], "RPBE": [-12.4, -11.1, -10.0], "range": [12.4, 11.1, 10.0], "range_without_RPBE": [0.0, 0.0, 0.0]}}}, "in_rev-vdW-DF2": {"apart": {"Mo(CH2CHCHCH2)3*": "C to 2 Mo (×3); C to 1 Mo", "H*": "H to 3 Mo"}, "along_the_path": {"before": {"eV_against_the_top_on_the_structures_mesh": -0.85, "parting_C25–H26_Å": 1.1, "bonded": "C to 2 Mo (×3); C to 1 Mo"}, "top": {"eV_against_the_top_on_the_structures_mesh": 0.0, "parting_C25–H26_Å": 1.67, "bonded": "C to 2 Mo (×3); C to 1 Mo; H to 2 Mo"}, "after": {"eV_against_the_top_on_the_structures_mesh": -0.19, "parting_C25–H26_Å": 2.22, "bonded": "C to 2 Mo (×2); C to 1 Mo (×2); H to 3 Mo"}}, "at_the_top": {"bonds_to_the_slab_Å": {"C22–Mo(s)": [2.34, 2.58], "C25–Mo(s)": [2.2], "H26–Mo(s)": [1.88, 1.94], "C27–Mo(s)": [2.38, 2.41], "C29–Mo(s)": [2.27, 2.62]}, "own_bonds_Å": {"Mo1–C2": 2.24, "Mo1–C5": 2.33, "C2–C5": 1.43, "Mo1–C7": 2.36, "C5–C7": 1.41, "Mo1–C9": 2.24, "C7–C9": 1.42, "Mo1–C12": 2.22, "Mo1–C15": 2.35, "C12–C15": 1.43, "Mo1–C17": 2.34, "C15–C17": 1.4, "Mo1–C19": 2.23, "C17–C19": 1.42, "Mo1–C22": 2.52, "Mo1–C25": 2.06, "C22–C25": 1.5, "C25–C27": 1.47, "C27–C29": 1.48}, "bader_charge_e": -0.37, "bader_charges_e": {"Mo1": 1.44, "C2": -0.19, "C5": -0.1, "C7": -0.08, "C9": -0.2, "C12": -0.19, "C15": -0.1, "C17": -0.1, "C19": -0.22, "C22": -0.4, "C25": -0.42, "C27": -0.25, "C29": -0.3}, "work_function_eV": {"the_layer_alone": 6.07, "with_it": 4.38}, "wavenumbers_cm-1": "666i 36 45 51 89 104 116 124 170 186 213 223 240 253 308 322 327 338 345 366 381 395 428 435 471 484 485 506 588 610 625 673 688 698 716 723 743 808 852 877 890 892 918 921 929 930 941 947 957 981 986 991 1033 1047 1049 1053 1058 1063 1101 1154 1165 1174 1220 1223 1247 1324 1337 1366 1372 1378 1433 1443 1453 1463 1476 1482 2850 2906 2984 2988 2997 3007 3024 3027 3051 3051 3056 3068 3083 3096 3096 3103 3110", "to_the_nearest_spectators_Å": ["H18–O(l) 2.19", "H23–O(l) 2.21", "H16–O(l) 2.35"], "structure_Å": "Mo1 0.00 0.00 4.17; C2 -0.48 -1.95 5.17; H3 -1.26 -2.60 4.76; H4 -0.64 -1.67 6.22; C5 0.85 -2.11 4.68; H6 1.06 -2.85 3.90; C7 1.85 -1.19 5.02; H8 2.81 -1.25 4.50; C9 1.54 -0.05 5.80; H10 0.87 -0.14 6.66; H11 2.30 0.72 5.92; C12 -2.15 0.24 4.65; H13 -2.91 -0.52 4.44; H14 -2.09 0.50 5.71; C15 -1.93 1.23 3.66; H16 -2.49 1.19 2.72; C17 -0.86 2.14 3.76; H18 -0.59 2.74 2.89; C19 0.00 2.11 4.89; H20 0.90 2.72 4.87; H21 -0.43 2.00 5.89; C22 -0.48 -1.12 1.97; H23 -0.50 -2.18 2.24; H24 -1.44 -0.61 2.21; C25 0.73 -0.29 2.27; H26 0.68 1.05 1.26; C27 2.14 -0.60 1.99; H28 2.54 -1.56 2.33; C29 3.05 0.58 2.00; H30 4.00 0.47 2.52; H31 2.54 1.52 2.28; Mo(s) -1.97 -0.53 -0.05; Mo(s) 0.70 -0.40 0.07; Mo(s) -0.11 2.11 -0.15; Mo(s) 3.38 -0.38 -0.03; Mo(s) 2.65 2.14 -0.06; O(l) 0.28 3.67 1.11; O(l) 0.15 -3.97 1.12; O(l) -4.22 1.15 1.13"}}, "notes": ["Mo(CH2CHCHCH2)3* is bound differently on the clean face (Mo to 4 Mo; C to 3 Mo (×5); H to 1 Mo (×6); C to 1 Mo (×5); C to 2 Mo), so the two faces' values are of unlike states.", "The two faces' tops are bound in unlike ways, so their difference includes a change of path."], "doubts": ["The barrier to getting through the layer from the gas has no estimate here, and may be what limits this step.", "Some of these results are doubtful; see the notes after them."], "notes_on_the_results": {"doubts": ["In rev-vdW-DF2 1 of 7 starts of Mo(CH2CHCHCH2)3* on the clean face didn't stay as they were. The lowest of those became Mo(CH2CHCHCH2)2(CH2CHCHCH)* + H*, 3.44 eV above the given state, which may be short-lived."]}, "run_times": ["a search for a fragment's layers with the learned potential PET-MAD (137 atoms): 3,365 s on 16 vCPUs (AMD EPYC).", "anneals by molecular dynamics, and relaxations with a learned potential, and not DFT (120 atoms): 127 s on one shared H100.", "relaxations with a learned potential, and not DFT (120 atoms): 2 s on one shared H100.", "rev-vdW-DF2 relaxation of a slab in our DFT code, 4 runs (120 atoms): 97 to 181 s each on 16 vCPUs (AMD EPYC).", "rev-vdW-DF2 single point on a slab in our DFT code, with a search for lower electronic states, 2 runs (120 atoms): 64 to 420 s each on 16 vCPUs (AMD EPYC).", "a search for a fragment's poses with the learned potential PET-MAD (131 atoms): 1,728 s on 16 vCPUs (Intel Xeon).", "a search for a step's saddles with the learned potential PET-MAD, 5 runs (131 to 151 atoms): 349 to 3,198 s each on 16 vCPUs (AMD EPYC, Intel Xeon).", "a search for a fragment's poses among spectators with the learned potential PET-MAD (151 atoms): 982 s on 16 vCPUs (Intel Xeon).", "rev-vdW-DF2 search for a saddle and its ends in our DFT code, with the learned potential PET-MAD choosing the steps, 3 runs (151 atoms): 1,667 to 20,156 s each on 16 vCPUs (AMD EPYC, Intel Xeon).", "a run of our DFT code that needed more memory, 2 runs (120 to 151 atoms): 266 to 341 s each on 16 vCPUs (AMD EPYC, Intel Xeon).", "rev-vdW-DF2 single point on a slab in our DFT code, with a search for lower electronic states, 2 runs (120 to 151 atoms): 310 to 475 s each on 32 vCPUs (AMD EPYC).", "r²SCAN+rVV10 single point on a slab in our DFT code, with a search for lower electronic states, 2 runs (120 to 151 atoms): 423 to 665 s each on 16 vCPUs (AMD EPYC, Intel Xeon).", "optB88-vdW single point on a slab in our DFT code, with a search for lower electronic states, 2 runs (120 to 151 atoms): 142 to 251 s each on 16 vCPUs (AMD EPYC, Intel Xeon).", "RPBE single point on a slab in our DFT code, with a search for lower electronic states, 2 runs (120 to 151 atoms): 119 to 188 s each on 16 vCPUs (AMD EPYC, Intel Xeon).", "rev-vdW-DF2 force constants of an adsorbate by finite differences in our DFT code, 6 runs (151 atoms): 1,349 to 2,804 s each on 16 vCPUs (AMD EPYC, Intel Xeon)."]}